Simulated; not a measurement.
{"formula": "CrSbBr6", "space_group": "C2", "property": "Mössbauer parameters", "of": {"nucleus": "121Sb"}, "method": {"name": "r²SCAN+rVV10", "program": "dft", "known_error": "In our tests its isomer shifts missed 16 measured ones by 0.5 mm/s on average, and its quadrupole couplings missed 83 measured ones of various elements, three of them Sb's, by 10% in the median."}, "notes": ["The parameters are for atoms at rest. Velocities are for the γ ray of 37.13 keV. They are calculated without the U, on the structure and in the magnetic order that r²SCAN+U+rVV10 gave. The coupling is eQVzz, for the ground level's tabulated quadrupole moment Q of −543 mb (Stone, IAEA, INDC(NDS)-0833, 2021).", "The hyperfine field rests on the calculated magnetic order, leaves out its orbital and dipolar parts, and isn't given as a value. At Sb in Pd₂MnSb it was 15% too large (Phys. Rev. C 13, OSTI 7362589).", "The isomer shift is against InSb, from the density at the nucleus by a straight line that is fitted to the measured shifts of 16 sites. In our tests that line put InSb itself at +0.47 mm/s, and not at zero. How well it ranks similar crystals hasn't been tested.", "Spin–orbit coupling is left out, which can move the gradients at and beside Sb. In our tests it moved some heavy elements' by next to nothing, and Bi's in Bi₂Se₃ by over half.", "The gradients are those of the magnetic state, whose order, uneven filling of the orbitals or slight distortion can give a site a gradient or an asymmetry that the structure's symmetry forbids.", "The remaining notes are on the crystal's structure and ground state.", "In our tests on five chlorides and bromides, the gap in r²SCAN with a U was up to 1.5 eV too narrow.", "r²SCAN+U+rVV10 can choose the wrong magnetic order, or give one to a crystal that really has none."], "values": {"sites": {"Sb": {"isomer_shift_mm_per_s": -9.74, "quadrupole_coupling_mm_per_s": -0.48, "Vzz_1e21_V_per_m2": 1.09, "asymmetry": 0.46, "Vzz_axis": "along c", "contact_hyperfine_field_T": null}}}, "structure": {"cell": {"a": 6.717, "b": 11.675, "c": 6.579, "beta": 109.64}, "sites": [["Cr", "2a", 0, 0, 0], ["Sb", "2a", 0, 0.3327, 0], ["Br", "4c", 0.2265, 1.0016, 0.7625], ["Br", "4c", 0.2311, 0.1497, 0.2466], ["Br", "4c", 0.2286, 0.8483, 0.2436]], "relaxed_in": "r²SCAN+U+rVV10 (U = 1 eV on Cr)", "starting_structure": "a calculated one from the Open Quantum Materials Database"}, "ground_state": {"method": "r²SCAN+U+rVV10", "program": "dft", "energy_above_hull_meV_per_atom": 27, "magnetic_order": "antiferromagnetic"}, "notes_on_the_results": {"notes": ["At Sb the calculation gives a contact hyperfine field of size 5.1 T.", "By Löwdin's projections, Sb's valence shell holds 1.98 s and 2.12 p electrons, of which the p orbital along the axis of Vzz holds 0.70 electrons, and the two across it 0.71 each on average. These counts move charge from anions to cations, so they compare only between sites with like neighbours, and to about 0.03 electron. In our tests an imbalance of under 0.2 electron followed the gradient poorly. In a few test crystals an s electron was worth about −19 mm/s of shift, and a p electron +1."]}, "run_times": {"this_property": ["r²SCAN+rVV10 single point, 2 runs (16 atoms, spin-polarised): 12 s (90 k-points) and 20 s (24 k-points) on 16 vCPUs.", "r²SCAN+rVV10 single point with electric field gradients (16 atoms, 90 k-points, spin-polarised): 23 s on 16 vCPUs (AMD EPYC).", "r²SCAN+rVV10 single point (16 atoms, 90 k-points, spin-polarised): 81 s on 16 vCPUs (Intel Xeon).", "Together these used 36 vCPU-minutes."]}}